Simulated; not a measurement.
{"formula": "AgCuGa2Se4", "space_group": "I-4", "property": "lattice thermal conductivity", "of": {"temperature_K": 600}, "method": {"name": "the phonons' Boltzmann equation with three-phonon, four-phonon and isotope scattering, and wave-like tunnelling between branches, on forces from r²SCAN", "program": "The DFT code, phono3py 4.13 and FourPhonon 1.3, with our own scripts for the force constants", "known_error": "In our tests near 300 K, some in PBEsol, crystals that were too anharmonic for this method or had imaginary modes came out at 0.3 to 4 times the measured value."}, "notes": ["Ag and Cu are ordered here on sites with like surroundings, over which a real sample may mix them at random. The conductivity is the ordered model's. Scattering by disorder is left out, so the disordered alloy's may be several times lower, above all where it mixes unlike masses.", "Wavevectors q are in the reciprocal axes of the conventional cell.", "The remaining notes are on the crystal's structure and ground state.", "r²SCAN puts Cu's and Ag's filled d levels too high, so such a compound's gap is typically 0.6 to 1.1 eV too narrow, and can close."], "caution": "Some of these results are doubtful; see the notes after them.", "structure": {"cell": {"a": 5.785, "c": 11.144}, "sites": [["Ag", "2a", 0, 0, 0], ["Cu", "2c", 0, 0.5, 0.25], ["Ga", "2b", 0, 0, 0.5], ["Ga", "2d", 0, 0.5, 0.75], ["Se", "8g", 0.2352, 0.2361, 0.3682]], "relaxed_in": "r²SCAN", "starting_structure": "a calculated one from the Materials Project"}, "values": {"conductivity_W_per_m_K": null}, "ground_state": {"method": "r²SCAN", "program": "dft", "energy_above_hull_meV_per_atom": 11, "magnetic_order": "none"}, "notes_on_the_results": {"notes": ["The conductivity isn't settled, since in displacements as large as thermal motion's at 600 K the cubic forces are 30.5% of the harmonic ones, and we trust force constants of the lattice at rest only up to 30%. The fitted force constants give no imaginary phonon.", "Its phonons' widths are on average 8.2% of their frequencies, where we trust this perturbation theory only up to 8%. The solution itself came to 0.99 W/(m K), as a mean over directions. That and the figures below may be far off, and count as no values. In our tests, crystals that were too anharmonic mostly came out at 0.4 to 0.9 times their measured conductivities, but CuI at 4 times. The force constants were fitted to the forces in 178 randomly displaced supercells, with Born charges found by perturbation theory with r²SCAN.", "By direction, the solution came to 1.00 W/(m K) in the plane of a and b, and 0.97 along c.", "The heat capacity is 1.75 MJ/(m³ K). In displacements as large as classical thermal motion's, the cubic forces are 30% of the harmonic ones. The strongest bonds set that figure, which says little of a loosely held atom. Over all the modes, most of which carry little heat, the phonons' widths are on average 8.2% of their frequencies. Four-phonon collisions make 33% of the scattering of those that carry the heat.", "Half of the heat is carried by phonons below 24 cm⁻¹, and nine tenths below 87, in a spectrum that reaches 264 and whose widest gap runs from 200 to 220. Half is carried by free paths of over 27 nm, in modes that hold 0.34% of the heat capacity. Half is carried by phonons that are faster than 1.9 km/s, and half by those that live longer than 13 ps. These medians follow whichever modes still carry the heat, so more scattering can raise them.", "By frequency, in steps of 20 cm⁻¹ from zero, the shares of the heat are 33, 38, 9, 8, 5 and 4%, with 3% above 120. By branch, counted from the lowest at each wavevector, the first 6 carry 33, 24, 16, 5, 5 and 3%, and the other 18 together 15%.", "These are the 8 modes with the largest shares of the heat on this mesh of 1,210 wavevectors, each with its number of equivalent wavevectors, its frequency, speed and lifetime, and their joint share: branch 1 at q = (1/11, 0, 1/5), ×8, 13 cm⁻¹, 1.6 km/s, 86 ps, 6.4%; branch 2 at q = (1/11, 0, 0), ×4, 12 cm⁻¹, 2.3 km/s, 71 ps, 5.8%; branch 3 at q = (1/11, 0, 0), ×4, 20 cm⁻¹, 3.8 km/s, 24 ps, 5.5%; branch 3 at q = (0, 0, 1/5), ×2, 23 cm⁻¹, 3.7 km/s, 36 ps, 4.7%; branch 1 at q = (1/11, 0, 0), ×4, 12 cm⁻¹, 2.2 km/s, 56 ps, 4.2%; branch 1 at q = (1/11, 1/11, 1/5), ×8, 17 cm⁻¹, 1.7 km/s, 43 ps, 3.1%; branch 2 at q = (1/11, 0, 1/5), ×8, 19 cm⁻¹, 2.2 km/s, 20 ps, 2.9%; branch 1 at q = (1/11, 1/11, 0), ×4, 12 cm⁻¹, 1.6 km/s, 69 ps, 2.5%. The modes nearest Γ also stand for the longer waves that the mesh misses, so their shares, and those of the lowest frequencies, depend on the mesh. The four-phonon rates are sampled at random, so the lifetime and share of a mode that is scattered mostly that way can be far off.", "It would be 46% higher without four-phonon scattering, the same with one isotope of each element, and the same by relaxation times, which treat every collision as resisting the flow. Tunnelling between modes gives 17% of it, or 0.17 W/(m K), which is left out of the shares of the heat above. Our own correction for the longest sound waves, which phono3py's mesh samples poorly, gives 14% of the conductivity. In grains of 100 nm, whose walls scatter every phonon, it is 0.74 W/(m K), or 75% as much. Of the heat in those grains, tunnelling aside, half is carried below 32 cm⁻¹ and nine tenths below 99, and the lowest three branches carry 61%. With the bulk crystal's tunnelling, the conductivity within such a grain is 0.76 W/(m K) along a, 0.76 along b and 0.71 along c. Tunnelling isn't calculated again for the mean values without four-phonon scattering, with one isotope of each element and in grains, but is held at 0.17 W/(m K).", "By the fitted force constants, the lowest optical mode at Γ is 42 cm⁻¹, moving the atoms mostly perpendicular to c, with 42% of its kinetic energy on Ag, 32% on Se and 19% on Cu; and the lowest mode of the waves that double the cell, at q = (1/2, 1/2, 0), is 36 cm⁻¹, moving the atoms mostly perpendicular to c, with 57% of its kinetic energy on Ag and 33% on Se. Under 40 cm⁻¹ the fit can be off by tens of cm⁻¹, and can hide a weak instability.", "At 600 K its phonons are strongly damped. Heat then also shifts their frequencies, which is left out, and can change the value by a third or more.", "A separate calculation of its harmonic spectrum, by frozen waves, found no imaginary mode at its own wavevectors."]}, "run_times": {"this_property": ["Drawing of randomly displaced supercells: 1 s on 4 vCPUs (Intel Xeon).", "r²SCAN single point, 143 runs: from 12 s (24 atoms, 9 k-points) to 3.1 min (40 atoms, 12 k-points) on 4 vCPUs, summing to 1.7 h.", "r²SCAN single point, 39 runs: from 8 s (32 atoms, 12 k-points) to 38 s (40 atoms, 12 k-points) on 16 vCPUs, summing to 10 min.", "r²SCAN DFPT permittivity and Born charges with their ground state (8 atoms, 200 k-points, further k-points of its own for the field's response): 6.6 min on 4 vCPUs (Intel Xeon 6975P-C).", "phono3py and FourPhonon, phonon Boltzmann transport with three-phonon scattering and randomly sampled four-phonon processes, after a fit of force constants to given forces (8 atoms, 1,210 three-phonon q-points): 2.2 min on 16 vCPUs (AMD EPYC).", "Together these used 10 vCPU-hours."]}}